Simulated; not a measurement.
{"formula": "AgCu2TeO6", "space_group": "C2/c", "property": "phonon spectrum", "method": {"name": "harmonic phonons by finite displacements in r²SCAN", "program": "Our DFT code for the forces and phonopy 4.13 for the interpolation, with our own scripts for the force constants and sums", "known_error": "In our tests of r²SCAN, 11 of 136 crystals with a measured structure had an imaginary mode, and in 7 crystals whose lowest mode was at 20i to 73i cm⁻¹, VASP's lay within 9 cm⁻¹ of it."}, "notes": ["The force constants are from frozen waves at 6 distinct wavevectors, on a superlattice that is at least 13 Å across.", "The LO–TO splitting is from Born charges and ε∞ found by perturbation theory in our DFT code with PBEsol+U, on the crystal as relaxed in PBEsol+U, with a U of 5 eV on Ag and 7 eV on Cu, so the longitudinal modes and the highest frequency are less sure than the rest.", "The optical frequencies at Γ are without the shift of the longitudinal modes.", "The zone's boundary is listed only where a wave doubles the cell.", "The dispersion's lines are in the reciprocal axes of the conventional cell, and run from Γ up to the wave that doubles the primitive cell. A point with * is interpolated, which is least sure for the lowest branches, and can make a real mode imaginary. At ζ = 0 the longitudinal modes have their shift for that direction.", "A negative frequency is an imaginary one.", "Wavevectors q are in the reciprocal axes of the conventional cell.", "The values leave out spin–orbit coupling.", "The remaining notes are on the crystal's structure and ground state.", "r²SCAN binds monovalent Cu in oxides too weakly against divalent Cu and the metal, by about 0.1 eV for each Cu atom in our test against measurement. So it makes Cu₂O unstable against CuO and Cu, though the real one is stable.", "r²SCAN can choose the wrong magnetic order, or give one to a crystal that really has none."], "caution": "Some of these results are doubtful; see the notes after them.", "values": {"has_imaginary_modes": true, "most_imaginary_frequency_cm-1": -18, "most_imaginary_at": "q = (1/2, 1/2, 0)", "highest_frequency_cm-1": 690, "optical_frequencies_at_gamma_cm-1": [-11, 15, 65, 74, 84, 90, 92, 101, 113, 124, 134, 148, 156, 167, 171, 185, 188, 194, 198, 226, 236, 243, 270, 277, 278, 286, 291, 294, 307, 311, 330, 346, 348, 431, 442, 454, 459, 483, 497, 501, 504, 524, 528, 530, 535, 561, 567, 568, 571, 576, 600, 638, 652, 668, 672, 672, 678], "highest_longitudinal_frequency_at_gamma_cm-1": 679, "frequencies_at_zone_boundary_cm-1": {"q = (1/2, 1/2, 0)": [-18, 5, 45, 53, 69, 77, 84, 87, 92, 94, 101, 108, 116, 135, 138, 150, 159, 167, 186, 196, 213, 224, 226, 233, 236, 250, 265, 282, 288, 291, 301, 303, 311, 336, 342, 353, 434, 437, 463, 467, 490, 495, 500, 502, 526, 527, 537, 544, 553, 555, 573, 580, 583, 584, 643, 646, 668, 670, 678, 681], "q = (1, 0, 0)": [-11, -6, 47, 53, 66, 74, 80, 90, 93, 106, 119, 120, 127, 138, 142, 158, 169, 172, 185, 195, 208, 222, 224, 235, 247, 247, 257, 264, 266, 290, 304, 311, 313, 332, 338, 359, 430, 437, 461, 468, 492, 496, 498, 503, 522, 528, 531, 538, 544, 558, 569, 572, 582, 589, 642, 646, 670, 674, 677, 678], "q = (1, 0, 1/2)": [-6, -6, 57, 57, 80, 80, 92, 92, 110, 110, 121, 121, 128, 128, 163, 163, 175, 175, 178, 178, 212, 212, 214, 214, 250, 250, 264, 264, 293, 293, 312, 312, 321, 321, 329, 329, 431, 431, 467, 467, 493, 493, 507, 507, 520, 520, 534, 534, 546, 546, 573, 573, 586, 586, 642, 642, 672, 672, 681, 681], "q = (1/2, 1/2, 1/2)": [16, 17, 43, 47, 63, 72, 78, 88, 96, 101, 111, 114, 127, 146, 155, 158, 171, 175, 186, 194, 208, 208, 213, 230, 235, 244, 271, 276, 288, 296, 307, 313, 321, 326, 330, 334, 431, 438, 461, 461, 491, 496, 498, 504, 524, 526, 529, 531, 548, 559, 577, 581, 581, 593, 642, 650, 666, 667, 679, 690], "q = (0, 0, 1/2)": [24, 24, 46, 46, 76, 76, 85, 85, 88, 88, 100, 100, 121, 121, 152, 152, 154, 154, 195, 195, 211, 211, 238, 238, 246, 246, 269, 269, 290, 290, 313, 313, 325, 325, 333, 333, 438, 438, 457, 457, 494, 494, 501, 501, 522, 522, 534, 534, 568, 568, 575, 575, 605, 605, 644, 644, 668, 668, 681, 681]}, "dispersion_cm-1": {"(ζ, 0, 0)": {"ζ = 0": [-11, 0, 0, 0, 16, 65, 74, 90, 92, 94, 101, 113, 124, 134, 148, 156, 167, 177, 185, 188, 194, 198, 226, 236, 243, 270, 277, 279, 286, 291, 294, 307, 313, 330, 346, 348, 442, 444, 454, 459, 483, 497, 503, 524, 524, 530, 535, 548, 561, 568, 571, 576, 587, 600, 638, 652, 668, 672, 673, 678], "ζ = 1/3*": [-18, 5, 16, 25, 53, 68, 81, 88, 91, 95, 107, 113, 127, 137, 139, 151, 168, 173, 181, 192, 194, 213, 223, 238, 245, 263, 274, 276, 281, 297, 301, 303, 307, 335, 346, 349, 438, 441, 456, 461, 485, 496, 503, 521, 523, 532, 535, 546, 558, 561, 568, 572, 587, 599, 642, 648, 667, 670, 676, 679], "ζ = 1/2*": [-17, -7, 27, 33, 67, 70, 85, 88, 93, 98, 110, 114, 127, 130, 140, 155, 166, 171, 180, 194, 199, 218, 220, 239, 246, 258, 263, 275, 282, 297, 298, 304, 308, 337, 342, 352, 435, 439, 457, 463, 487, 495, 502, 517, 522, 533, 537, 542, 553, 558, 567, 569, 588, 596, 645, 645, 668, 669, 678, 679], "ζ = 1": [-11, -6, 47, 53, 66, 74, 80, 90, 93, 106, 119, 120, 127, 138, 142, 158, 169, 172, 185, 195, 208, 222, 224, 235, 247, 247, 257, 264, 266, 290, 304, 311, 313, 332, 338, 359, 430, 437, 461, 468, 492, 496, 498, 503, 522, 528, 531, 538, 544, 558, 569, 572, 582, 589, 642, 646, 670, 674, 677, 678]}, "(0, ζ, 0)": {"ζ = 0": [-11, 0, 0, 0, 15, 65, 74, 84, 90, 96, 101, 113, 124, 134, 148, 156, 167, 171, 185, 188, 194, 198, 226, 237, 243, 277, 278, 279, 291, 291, 294, 307, 311, 334, 346, 348, 431, 442, 459, 483, 484, 501, 502, 503, 528, 530, 535, 561, 563, 567, 568, 571, 576, 600, 638, 652, 668, 672, 673, 678], "ζ = 1/4*": [-17, 10, 22, 34, 43, 68, 77, 85, 91, 94, 102, 113, 121, 122, 146, 152, 170, 172, 189, 190, 195, 205, 229, 235, 238, 269, 276, 282, 286, 289, 298, 309, 311, 334, 346, 348, 430, 442, 460, 480, 485, 500, 501, 502, 526, 531, 534, 552, 558, 562, 572, 576, 581, 595, 638, 650, 669, 672, 675, 678], "ζ = 1/2*": [-16, 9, 41, 57, 74, 75, 80, 87, 87, 95, 102, 105, 120, 123, 147, 149, 166, 171, 192, 197, 204, 212, 228, 233, 237, 259, 270, 275, 278, 292, 302, 305, 316, 336, 341, 353, 430, 440, 462, 471, 492, 496, 499, 499, 520, 533, 535, 540, 550, 559, 573, 579, 583, 586, 639, 647, 669, 673, 679, 679], "ζ = 1": [-11, -6, 47, 53, 66, 74, 80, 90, 93, 106, 119, 120, 127, 138, 142, 158, 169, 172, 185, 195, 208, 222, 224, 235, 247, 247, 257, 264, 266, 290, 304, 311, 313, 332, 338, 359, 430, 437, 461, 468, 492, 496, 498, 503, 522, 528, 531, 538, 544, 558, 569, 572, 582, 589, 642, 646, 670, 674, 677, 678]}, "(0, 0, ζ)": {"ζ = 0": [-11, 0, 0, 0, 43, 65, 74, 84, 90, 92, 101, 113, 126, 134, 148, 156, 167, 171, 185, 188, 194, 198, 227, 236, 243, 270, 277, 281, 286, 291, 294, 307, 318, 330, 346, 348, 434, 442, 454, 459, 483, 497, 503, 504, 524, 530, 535, 544, 565, 568, 571, 576, 600, 630, 638, 652, 668, 672, 673, 678], "ζ = 1/8*": [-15, 13, 21, 27, 43, 66, 76, 83, 90, 92, 102, 114, 120, 136, 150, 151, 165, 171, 183, 189, 194, 207, 228, 235, 244, 269, 272, 278, 289, 290, 299, 308, 318, 328, 345, 347, 434, 442, 454, 459, 484, 497, 502, 504, 524, 530, 533, 543, 564, 569, 574, 575, 600, 626, 639, 651, 668, 671, 673, 679], "ζ = 1/4*": [-9, 25, 34, 38, 56, 69, 80, 81, 89, 92, 106, 106, 121, 137, 138, 153, 159, 175, 176, 195, 197, 219, 230, 230, 246, 262, 270, 273, 289, 294, 306, 311, 317, 325, 340, 344, 435, 440, 455, 459, 487, 498, 499, 504, 522, 530, 531, 540, 564, 570, 573, 577, 601, 619, 641, 649, 668, 670, 676, 681], "ζ = 1/2": [24, 24, 46, 46, 76, 76, 85, 85, 88, 88, 100, 100, 121, 121, 152, 152, 154, 154, 195, 195, 211, 211, 238, 238, 246, 246, 269, 269, 290, 290, 313, 313, 325, 325, 333, 333, 438, 438, 457, 457, 494, 494, 501, 501, 522, 522, 534, 534, 568, 568, 575, 575, 605, 605, 644, 644, 668, 668, 681, 681]}}, "density_of_states": {"bin_width_cm-1": 40, "percent_of_modes": [3, 6, 9, 7, 7, 7, 6, 8, 5, 0, 3, 4, 7, 9, 7, 1, 8, 2], "percent_imaginary": 1.0}, "mean_frequency_cm-1": null, "zero_point_energy_meV_per_atom": null, "vibrational_entropy_J_per_K_mol_atoms": null, "isochoric_heat_capacity_J_per_K_mol_atoms": null}, "structure": {"cell": {"a": 10.416, "b": 8.236, "c": 6.772, "beta": 110.6}, "sites": [["Ag", "4e", 0, 0.1222, 0.25], ["Cu", "8f", 0.1872, 0.45, 0.1132], ["Te", "4e", 0, 0.7339, 0.25], ["O", "8f", 0.0323, 0.3081, 0.0446], ["O", "8f", 0.1201, 0.0882, 0.7378], ["O", "8f", 0.1596, 0.4129, 0.823]], "relaxed_in": "r²SCAN", "starting_structure": "a calculated one from the Alexandria database"}, "ground_state": {"method": "r²SCAN", "program": "our DFT code", "energy_above_hull_meV_per_atom": 94, "magnetic_order": "antiferromagnetic"}, "notes_on_the_results": {"notes": ["There are imaginary modes at 4 of the 6 wavevectors that were calculated. The lowest calculated mode is 18i cm⁻¹ at q = (1/2, 1/2, 0). It has 91% of its kinetic energy on Ag. Ag moves furthest. So the crystal would probably distort at 0 K, unless zero-point motion prevents it. Heat can make such a structure stable, which harmonic phonons can't show.", "The sums over the modes don't count as values, since they need every mode to be real. With every imaginary mode, which is 1.0% of all, taken as a real one of the same size, the sums over the zone give a mean frequency of 331 cm⁻¹, a zero-point energy of 61.6 meV per atom, and at 298 K an entropy of 23.9 and a heat capacity of 19.5 J/(K·mol of atoms). The lowest gap in the spectrum runs from 359 to 430 cm⁻¹.", "The forces are those of its calculated antiferromagnetic order at 0 K.", "The remaining notes are on the crystal's structure and ground state.", "Without a U, the gap in r²SCAN of a compound with moments on an open d shell can be several times too narrow."]}, "run_times": {"this_property": ["Our DFT code, r²SCAN single point, 142 runs (spin-polarised): from 50 s (40 atoms, 120 k-points) to 10 min (80 atoms, 60 k-points) on 16 vCPUs, summing to 10 h.", "Our DFT code, PBEsol+U single point, 4 runs (40 atoms, spin-polarised): from 17 s (24 k-points) to 64 s (72 k-points) on 16 vCPUs (Intel Xeon), summing to 2.7 min.", "Our DFT code, PBEsol+U search for the lowest filling of the orbitals (40 atoms, 6 k-points, spin-polarised, light settings): 39 s on 4 vCPUs (Intel Xeon).", "Our DFT code, PBEsol+U relaxation (40 atoms, 36 k-points, spin-polarised, 7 steps): 71 s on 16 vCPUs (Intel Xeon).", "Our DFT code, PBEsol+U single point with band energies, 3 runs (40 atoms, 72 k-points, spin-polarised): from 76 s (bands at 20 k-points) to 3.1 min (bands at 104 k-points) on 16 vCPUs (Intel Xeon), summing to 5.9 min.", "Our DFT code, PBEsol+U DFPT permittivity and Born charges with their ground state (40 atoms, 72 k-points, further k-points of its own for the field's response, spin-polarised): 11 min on 16 vCPUs (Intel Xeon).", "phonopy, phonon spectrum and thermal properties from given force constants (20 atoms): 7 s on 4 vCPUs (AMD EPYC).", "phonopy, phonon density of states from given force constants (20 atoms): 3 s on 4 vCPUs (AMD EPYC).", "phonopy, phonon dispersion from given force constants (20 atoms): 2 s on 4 vCPUs (AMD EPYC).", "Together these used 169 vCPU-hours."]}}